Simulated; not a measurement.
{"formula": "Mg2GeSe4", "space_group": "Pnma", "property": "relaxed structure and ground state", "method": {"name": "rVV10", "program": "VASP 6.6.1", "in_general": "The crystal is relaxed with density functional theory in VASP, a plane-wave PAW code, using rVV10, a nonlocal van der Waals functional, with spin. DFT starts from a learned potential's guess (PET-MAD or PET-OMat) where that lies near the starting structure, and from the starting structure too where the guess goes far. A few collinear magnetic orders are tried wherever a moment survives, and the relaxation keeps the starting symmetry unless such an order lowers it. All this is at 0 K, for perfectly ordered crystals, without zero-point energy, spin–orbit coupling or a Hubbard U. VASP gives the energies, forces and stresses, and our own optimiser moves the atoms and the cell, with the stress corrected for the finite cutoff."}, "structure": {"cell": {"a": 13.633, "b": 7.929, "c": 6.428}, "sites": [["Mg", "4a", 0, 0, 0], ["Mg", "4c", 0.2294, 0.25, 0.4963], ["Ge", "4c", 0.4115, 0.25, 0.9127], ["Se", "4c", 0.0726, 0.25, 0.7506], ["Se", "4c", 0.4068, 0.25, 0.2839], ["Se", "8d", 0.1692, 0.5132, 0.2433]], "relaxed_in": "rVV10", "starting_structure": "a calculated one from the Materials Project", "before_relaxation": {"space_group": "Pnma", "cell": {"a": 13.5, "b": 7.854, "c": 6.338}, "sites": [["Mg", "4a", 0, 0, 0], ["Mg", "4c", 0.2308, 0.25, 0.4973], ["Ge", "4c", 0.4114, 0.25, 0.9104], ["Se", "4c", 0.0708, 0.25, 0.7481], ["Se", "4c", 0.4071, 0.25, 0.2784], ["Se", "8d", 0.1681, 0.5156, 0.245]]}}, "values": {"volume_Å3_per_atom": 24.82, "density_g_per_cm3": 4.18, "formation_energy_eV_per_atom": -0.819, "band_gap_eV": 1.13, "least_direct_gap_eV": 1.26, "magnetic_order": "none"}, "notes_on_the_results": {"notes": ["Relaxed Mg₂GeSe₄: space group Pnma, 28 atoms in the primitive cell, 24.82 Å³ per atom, 4.18 g/cm³", "Neighbours: Mg1 has 6 Se (4 at 2.73 and 2 at 2.79 Å) [MgSe₆ octahedron, angles 83 to 97°]. Mg2 has 6 Se at 2.69 to 2.82 Å [MgSe₆ octahedron, angles 81 to 98°]. Ge has 4 Se (1 at 2.39 and 3 at 2.43 Å) [GeSe₄ tetrahedron, angles 101 to 117°]. Se1 has 1 Ge at 2.43 Å and 3 Mg (1 at 2.69 and 2 at 2.73 Å). Se2 has 1 Ge at 2.39 Å and 3 Mg (2 at 2.73 and 1 at 2.78 Å). Se3 has 1 Ge at 2.43 Å and 3 Mg (1 at 2.77, 1 at 2.79 and 1 at 2.82 Å). The shortest Mg–Ge distance is 3.52 Å and Mg–Mg 3.96 Å.", "Formation energy: −0.819 eV per atom, from hcp Mg (space group P6_3/mmc), Ge (space group Fd-3m) and trigonal Se (space group P3_121).", "Magnetism: no moments survive from a start with parallel spins.", "Band gap (rVV10): 1.13 eV, indirect, from Γ to a point near k = (0, 0, 0.33). The least direct gap is 1.26 eV, at Γ. Here k is in the reciprocal axes of the conventional cell."]}, "run_times": {"this_calculation": ["The learned potential PET-MAD, first guess at the structure, which DFT may not use (28 atoms): 11 s on 4 vCPUs (Intel Xeon).", "VASP, rVV10 single point, 2 runs (28 atoms): 1.7 min (8 k-points, spin-polarised, light settings) and 2.2 min (36 k-points) on 32 vCPUs (AMD EPYC).", "The learned potential PET-OMat, finite-difference Hessian to precondition DFT's relaxation (28 atoms): 11 s on 4 vCPUs (AMD EPYC).", "VASP, rVV10 relaxation (28 atoms, 8 k-points, 3 steps): 5.3 min on 32 vCPUs (AMD EPYC).", "VASP, rVV10 single point with band energies (28 atoms, 18 k-points, bands at 61 k-points): 6.3 min on 32 vCPUs (AMD EPYC).", "Together these used 8.3 vCPU-hours."]}}